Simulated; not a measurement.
{"formula": "NH4Al(CO3)(OH)2", "space_group": "Pnma", "property": "band gap under pressure", "method": {"name": "r²SCAN+rVV10, from cells of slightly less and more volume with the shape and atoms relaxed, at 0 K", "program": "dft", "known_error": "In our tests of r²SCAN on nine mostly stiff crystals without moments, the gap's dE/d ln V was on average 1.0 eV from the measured one and its dE/dP 7 meV per GPa, though a soft crystal's error per GPa can be many times that."}, "notes": ["Its molecules, chains or layers are only weakly bound to one another, so the modulus, and any slope per GPa, is rough.", "The remaining notes are on the crystal's structure and ground state.", "The gap in r²SCAN+rVV10 is typically 20 to 30% too narrow, by our tests."], "structure": {"cell": {"a": 5.7, "b": 6.488, "c": 11.863}, "sites": [["N", "4c", 0.2324, 0.25, 0.1041], ["H", "4c", 0.0561, 0.25, 0.0833], ["H", "4c", 0.334, 0.25, 0.0323], ["H", "8d", 0.2334, 0.6225, 0.6541], ["H", "8d", 0.2384, 0.5279, 0.8338], ["Al", "4c", 0.484, 0.25, 0.7504], ["C", "4c", 0.2375, 0.25, 0.5387], ["O", "4c", 0.0373, 0.25, 0.5911], ["O", "4c", 0.2424, 0.25, 0.4317], ["O", "4c", 0.4313, 0.25, 0.5945], ["O", "8d", 0.2337, 0.058, 0.7664]], "relaxed_in": "r²SCAN+rVV10", "starting_structure": "a calculated one from the Materials Cloud three-dimensional crystals database, as copied in the data set Massive Atomic Diversity"}, "values": {"gap_slope_with_pressure_meV_per_GPa": 163, "gap_slope_with_log_volume_eV": -7.14, "least_direct_gap_slope_with_log_volume_eV": -7.14, "hydrostatic_bulk_modulus_GPa": 43.7}, "ground_state": {"method": "r²SCAN+rVV10", "program": "dft", "energy_above_hull_meV_per_atom": 0, "band_gap_eV": 5.98, "magnetic_order": "none"}, "notes_on_the_results": {"notes": ["With 2% less and more volume (steps of 0.02 in ln V), and the shape and atoms relaxed, the pressure changes by +0.93 and −0.82 GPa, which is a bulk modulus of 43.7 GPa. Each 1% of volume changes a by 0.14%, b by 0.83% and c by 0.03%.", "The r²SCAN+rVV10 gap changes by +145 meV when squeezed and by −140 meV when stretched, so dE/d ln V is −7.14 eV and dE/dP is 163.4 meV per GPa.", "The gap stays direct, so the least direct gap has nearly the same slope."]}, "run_times": {"this_property": ["r²SCAN+rVV10 relaxation in a fixed cell, 6 runs (56 atoms, 100 k-points): from 16 s (1 step) to 48 s (6 steps) on 16 vCPUs (AMD EPYC), summing to 3.3 min.", "r²SCAN+rVV10 single point with band energies, 3 runs (56 atoms, 24 k-points, bands at 28 k-points): 10 to 14 s each on 16 vCPUs (AMD EPYC), summing to 37 s.", "Together these used 62 vCPU-minutes."]}}